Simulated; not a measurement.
{"formula": "La9Al3N2", "space_group": "P-3m1", "property": "plasma frequency and Fermi velocity", "method": {"name": "r²SCAN", "program": "The DFT code and BoltzTraP2 26.3.1", "known_error": "In our tests on 28 metals, its plasma frequencies missed the measured ones by 13% in the median and were mostly too high, most of all in the magnets Fe and FeSn, at 1.7 and 2.6 times the measured."}, "notes": ["BoltzTraP2 interpolated the bands from 1117 irreducible k-points. The sums over the Fermi surface are at 300 K, without spin–orbit coupling. The plasma frequency is Drude's, unscreened. All electrons are taken to have one mean free path λ, which isn't calculated. Correlations that make electrons heavier are left out.", "These are the figures of the magnetic order that is given, and can change much with that order.", "The remaining notes are on the crystal's structure and ground state.", "r²SCAN can give a metal moments that are too large, or that the real one lacks, and can choose the wrong order."], "caution": "The crystal's structure or ground state is in some doubt; see the notes after the results.", "values": {"plasma_frequency_eV": 2.8, "rms_fermi_velocity_1e5_m_per_s": 3.84, "resistivity_times_mean_free_path_1e-16_ohm_m2": 25.3, "lowest_plasma_frequency_eV": 2.65, "highest_plasma_frequency_eV": 3.07, "resistivity_times_mean_free_path_along_best_axis_1e-16_ohm_m2": 21.5, "resistivity_times_mean_free_path_along_worst_axis_1e-16_ohm_m2": 27.7, "spin_polarisation_of_current_percent": -9}, "structure": {"cell": {"a": 7.173, "c": 8.782}, "sites": [["La", "3e", 0.5, 0, 0], ["La", "6i", 0.1706, 0.8294, 0.3295], ["Al", "1a", 0, 0, 0], ["Al", "2d", "1/3", "2/3", 0.6656], ["N", "2d", "1/3", "2/3", 0.1735]], "relaxed_in": "r²SCAN", "starting_structure": "a calculated one from the Alexandria database"}, "ground_state": {"method": "r²SCAN", "program": "dft", "energy_above_hull_meV_per_atom": 44, "magnetic_order": "ferromagnetic", "kind_of_order_is_decided_in_this_method": false}, "notes_on_the_results": {"notes": ["The plasma frequency is 2.65 eV in the ab plane and 3.07 along c, with a root mean square of 2.80.", "The resistivity times λ is 27.7 × 10⁻¹⁶ Ω m² in the ab plane and 21.5 along c, with a harmonic mean of 25.3.", "The mean plasma frequency is 1.88 eV for the majority spin and 2.07 eV for the minority spin, which add in squares. In these sums the two spins have 0.28 and 0.29 states per eV and atom, with root-mean-square velocities of 3.67 and 3.99 × 10⁵ m/s. With one relaxation time, the current's spin polarisation is 9%, in favour of the minority spin.", "The remaining notes are on the crystal's structure and ground state.", "The magnetic order is undecided, since a rougher run with opposed spins, which are slight within the atomic spheres, ended near or below parallel spins and wasn't followed up."]}, "run_times": {"this_property": ["r²SCAN single point with band energies, 10 runs (14 atoms, 288 k-points, spin-polarised): from 35 s (bands at 31 k-points) to 1.7 min (bands at 559 k-points) on 16 vCPUs (AMD EPYC), summing to 12 min.", "BoltzTraP2, band interpolation and Boltzmann transport, 5 runs (14 atoms): from 4 s (20 bands, 181 irreducible k-points) to 15 s (20 bands, 1,117 irreducible k-points) on 4 vCPUs (AMD EPYC), summing to 35 s.", "Together these used 3.3 vCPU-hours."]}}